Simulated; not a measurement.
{"molecule": "Si(OH)2", "what": "The cross section and rate for the ionisation of dihydroxosilicon by electrons, with its polarisability, in the gas", "formula": "H2O2Si", "ligands": {"OH": "hydroxo"}, "about": "Each species is calculated as one molecule in vacuum, in its lowest form found. Molecules are chosen to fill series, and some have never been made.", "series": ["The ions of M(OH)2, in the gas", "The ions of Si(OH)X, in the gas", "The ions of SiX2, in the gas", "The ions of SiHₙ(OH)2, in the gas", "The ions of SiH₂₋ₙ(OH)ₙ, in the gas", "The ions of SiMeₙ(OH)2, in the gas", "The ions of SiMe₂₋ₙ(OH)ₙ, in the gas", "The ions of SiFₙ(OH)2, in the gas", "The ions of SiF₂₋ₙ(OH)ₙ, in the gas", "The ions of SiClₙ(OH)2, in the gas", "The ions of SiCl₂₋ₙ(OH)ₙ, in the gas", "The ions of Si(NMe2)₂₋ₙ(OH)ₙ, in the gas", "The ions of Si(OH)ₙ, in the gas", "The ions of Si(OH)2(OMe)ₙ, in the gas", "The ions of Si(OH)₂₋ₙ(OMe)ₙ, in the gas", "The ions of Si(OH)2(OEt)ₙ, in the gas", "The ions of Si(OH)₂₋ₙ(OEt)ₙ, in the gas", "The ions of Si(OH)₂₋ₙ(OtBu)ₙ, in the gas"], "method": {"structure": "The lowest form found of the neutral, a singlet, from starts that the learned potential OrbMol-v2 proposed. It was relaxed in ωB97X-D3(BJ), in PySCF.", "cross_section": "The binary-encounter-Bethe (BEB) model of Kim and Rudd (Phys. Rev. A 50, 3954), a formula with no fitted constant, on the binding and kinetic energies of Hartree–Fock orbitals from PySCF 2.15.1. Those are in def2-TZVP. The level with the largest share (95%) of the orbital that ωB97X-D3(BJ)'s ion lacks is moved to ωB97M-V's vertical ionisation energy, as is any that lies above that, and the others keep Hartree–Fock's energies, which are often too deep. The rates depend strongly on those levels, so they're rougher than the peak. It's the total over all the ions that a collision gives, but leaves out excitation followed by autoionisation. Orbitals of like energies are listed together. Atoms beyond Ne have that basis uncontracted, and SBKJC core potentials, after Huo and Kim (Chem. Phys. Lett. 319, 576). Ionisation from those cores is left out.", "on_G₀W₀'s_levels": "The same sum, on ωB97X-D3(BJ)'s orbitals in that basis, with their binding energies from PySCF's G₀W₀ (density-fitted, by analytic continuation), and with no level moved. Each estimates a band of the photoelectron spectrum, without spin–orbit coupling, though beyond about 20 eV a real band often breaks up into satellites. Levels that DFT puts deeper than 40 eV only keep DFT's energies, and are marked so. A level's make-up is Löwdin's, in the free atoms' orbitals.", "dipole_and_polarisability": "ωB97M-V without its VV10 term, in PySCF, with all electrons in x2c-TZVPPall and diffuse functions. The polarisability is the electronic part alone, from the dipole in small static fields."}, "checks_against_measurements": ["On 13 measured peak cross sections of main-group molecules (etchants, CO2 and halides of Si, Ga, Ge and Sn), BEB on Hartree–Fock's levels is off by a mean of 1.54 Å² (20.6%), and it misses the limits that were set beforehand (20% in values, 50% in their differences, and 85% of those with the right sign). Its mean signed error is -9.8%, and its largest is 3.71 Å². Its differences between related molecules are 38% off, and 10 of the 11 that are clearly not zero have the right sign. On those 13, BEB on G₀W₀'s levels is off by 22.7%, and misses the limits too. On 7 more (alcohols, oxides of nitrogen and C2H2), which are too few to judge, the two are off by 12.5% and 20.6%, or 16.1% and 19.5% with a rough value for SiMe4.", "The rates, and the cross sections away from the peak, aren't checked.", "On 240 measured photoelectron bands up to 20 eV, of 50 small closed-shell molecules with no metal (matched in order), G₀W₀ is off by a mean of 0.24 eV (1.6%) and at most 1.0 eV, which passes the limit of 3% that was set beforehand. On 58 measured first bands of closed shells, many with heavy atoms, G₀W₀ is off by a mean of 0.15 eV (1.3%) and at most 0.5 eV, which passes the limit of 3% that was set beforehand. Radicals' aren't checked.", "On 16 measured polarisabilities (of hydrides, halides, three metallocenes and OsO4), ωB97M-V is off by a mean of 0.31 Å³ (3.6%), which passes the limit of 6% that was set beforehand, as do its trends. It had no case like this one, so this counts as unchecked."], "vertical_ionisation_energy_eV": {"ωB97M-V": 9.74, "PBE0-D3(BJ)": 9.58, "r²SCAN-D4": 9.42, "B2GP-PLYP-D3(BJ)": 9.63, "CCSD(T)": 9.77}, "Hartree–Fock_orbitals_[binding_eV,kinetic_eV,electrons]": [[9.7, 21.4, 2, "moved to the ionisation energy"], [13.9, 59.5, 2], [15.0, 51.7, 2], [15.1, 61.5, 2], [16.1, 54.4, 2], [19.4, 50.0, 2], [20.6, 43.8, 2], [36.3, 73.8, 2], [37.1, 68.8, 2], [559.7, 794.4, 4]], "BEB_cross_section_Å²": {"10 eV": 0.0443, "12 eV": 0.404, "15 eV": 0.931, "20 eV": 2.18, "30 eV": 4.17, "50 eV": 5.86, "70 eV": 6.32, "100 eV": 6.28, "200 eV": 5.15, "500 eV": 3.12, "1000 eV": 1.91}, "its_peak": {"eV": 80, "Å²": 6.37}, "BEB_rate_coefficient_for_Maxwellian_electrons_m³_per_s": {"kT = 2 eV": {"value": 1.8e-16, "with_the_methods'_highest_and_lowest_ionisation_energies": [1.8e-16, 2.2e-16]}, "kT = 3 eV": {"value": 1.4e-15, "with_the_methods'_highest_and_lowest_ionisation_energies": [1.3e-15, 1.6e-15]}, "kT = 5 eV": {"value": 8.4e-15, "with_the_methods'_highest_and_lowest_ionisation_energies": [8.3e-15, 9.1e-15]}, "kT = 10 eV": {"value": 4.3e-14, "with_the_methods'_highest_and_lowest_ionisation_energies": [4.2e-14, 4.5e-14]}}, "on_G₀W₀'s_levels": {"G₀W₀_levels_[binding_eV,kinetic_eV,electrons,make-up]": [[9.8, 26.1, 2, "46% Si 3s, 28% Si 3p"], [12.5, 61.0, 2, "99% O 2p"], [13.6, 50.6, 2, "84% O 2p"], [13.6, 62.7, 2, "90% O 2p"], [14.6, 53.3, 2, "78% O 2p"], [18.1, 51.5, 2, "73% O 2p"], [19.2, 43.3, 2, "68% O 2p"], [31.7, 71.6, 4, "72% O 2s"], [523.2, 793.8, 4, "100% O 1s", "DFT's"]], "BEB_cross_section_Å²": {"10 eV": 0.0361, "12 eV": 0.359, "15 eV": 1.07, "20 eV": 2.54, "30 eV": 4.7, "50 eV": 6.56, "70 eV": 7.05, "100 eV": 6.97, "200 eV": 5.7, "500 eV": 3.43, "1000 eV": 2.1}, "its_peak": {"eV": 80, "Å²": 7.09}, "BEB_rate_coefficient_for_Maxwellian_electrons_m³_per_s": {"kT = 2 eV": 1.9e-16, "kT = 3 eV": 1.5e-15, "kT = 5 eV": 9.4e-15, "kT = 10 eV": 4.8e-14}, "agreement": "Its first level, at 9.76 eV, is within 1% of ωB97M-V's vertical ionisation energy. Its peak is 11% above that on Hartree–Fock's levels, and its rate at kT = 3 eV is 8% above theirs."}, "in_ωB97M-V": {"dipole_moment_D": 1.75, "mean_polarisability_Å³": 5.88}, "atoms_in_ωB97X-D3(BJ)_Å": "Si 0.000 0.000 0.000; O 1.497 0.304 -0.664; H 1.738 1.230 -0.759; O 0.020 -1.645 -0.036; H 0.806 -2.075 -0.393", "run_times": ["ωB97X-D3(BJ) relaxations of a neutral species, with its vibrations, and its single points in four functionals and with spin–orbit coupling, and its ions at that structure, its Hartree–Fock orbitals and its dipole in small fields, in PySCF (5 atoms): 70 s on 4 vCPUs (AMD EPYC).", "a repeat of a neutral's Hartree–Fock orbitals, in PySCF (5 atoms): 8 s on 16 vCPUs (Intel Xeon).", "ωB97X-D3(BJ) single points of a neutral and its cation, with the neutral's Hartree–Fock orbitals and G0W0 levels, in PySCF (5 atoms): 18 s on 4 vCPUs (AMD EPYC)."]}